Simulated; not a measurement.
{"formula": "YOF", "space_group": "R-3m", "property": "a dopant's or impurity's charge states, levels and formation energy", "of": {"defect": "Sb on Y's site"}, "series": ["Guests on Y's site in YOF (R-3m)", "Sb on Y's site in different crystals"], "results": {"r²SCAN": {"method": {"name": "r²SCAN supercell at one k-point, searched from several starting structures in PBEsol, corrected for its size, and set against HSE06's band edges, with the energies of the states that are stable or nearly so from a larger supercell of 132 atoms", "program": "VASP 6.6.1 for the supercells and the alignment of the band edges, and our DFT code for the host's permittivities, gap in HSE06 and competing phases, with our own scripts for the search, the relaxations and the size correction", "known_error": "As it's run here, against 16 measured levels of s and p elements on a site (12 in Si or Ge), this method was 0.09 eV off on average, or 7% of the gap (34% at worst), where guessing mid-gap is 31% off. That passed our mark. It gave no value for 2 more. The tests of the method as it's run here weren't blind: the calculation, and our rules for which values count, were refined after results on those cases had been seen, though nothing was fitted to them. Formation energies were checked only for 8 interstitial 3d metals in Si, and were 0.43 eV (16%) from measured ones on average, and mostly too low.", "formation_energies": "They are VASP's, all raised by 0.07 eV, which is our DFT code's difference from it on single points at a charge of 0, each with its own elements. That is because VASP's PAW files here are lighter."}, "values": {"host_band_gap_in_HSE06_eV": 6.64, "stable_charges": [2, 0], "further_charges_may_be_stable": true, "transition_levels": [{"charges": "+2/0", "above_valence_band_eV": 2.4, "below_conduction_band_eV": 4.24}], "formation_energy_with_fermi_level_at_valence_band_top_eV": {"+2": -3.76, "+1": -1.28, "0": 1.04}, "formation_energy_with_fermi_level_in_mid_gap_eV": 1.04, "growth_for_these_energies": {"favours_the_defect": "most", "chemical_potentials_from_elements_at_0_K_eV": {"Sb": 0.0, "Y": -6.2}, "in_equilibrium_with": ["solid Y₃Sb₅O₁₂ from the Materials Project", "solid Y₃O₂F₅ (structure by analogy)"]}, "capture_of_a_carrier": {"charge_before": 2, "captures": "electron", "zero_phonon_line_eV": 4.15, "relaxation_energy_eV": 2.17, "mean_phonon_energy_meV": 59, "huang_rhys_factor": 37.0, "classical_barrier_to_nonradiative_capture_eV": 0.45, "emission_peak_if_radiative_eV": 1.98, "emission_width_at_300_K_eV": 0.93}}, "bader_charges": {"method": "Bader's partition of r²SCAN's density in our DFT code, on VASP's structures and spins, in units of e. They are usually much smaller than formal charges.", "by_the_cell's_charge": {"+2": {"guest": 3.03, "atom_that_it_replaces": 2.29, "nearest_neighbours": [{"element": "O", "count": 4, "mean_charge": -1.34, "in_the_perfect_crystal": -1.44}, {"element": "F", "count": 1, "mean_charge": -0.78, "in_the_perfect_crystal": -0.85}]}, "0": {"guest": 2.04, "atom_that_it_replaces": 2.29, "nearest_neighbours": [{"element": "O", "count": 4, "mean_charge": -1.41, "in_the_perfect_crystal": -1.44}]}}}, "second_code": {"method": "Our DFT code repeated the stable states in r²SCAN as single points on VASP's structures and spins, with its own PAW files and its own energies of the elements. It then searched each for a lower electronic state, with the spin free and the atoms held. The structures, the band edges, any change in a larger supercell and any hydrogen-like estimate are taken from the first calculation, so those aren't checked.", "levels_above_valence_band": {"(+2/0)": {"VASP_eV": 2.4, "dft_eV": 2.43, "difference_as_percent_of_the_gap": 0.5}}, "formation_energy_from_the_elements_in_mid_gap": {"VASP_eV": 7.18, "dft_eV": 7.25, "difference_as_percent": 0.9}, "search_by_charge": {"+2": "It found no state more than 0.05 eV lower.", "0": "It found no state more than 0.05 eV lower."}}, "g0w0": {"method": "Our DFT code ran G₀W₀ from r²SCAN, without spin–orbit coupling, on the host's own cell, with a k-mesh of 8×8×4, and on the defect's closed shells, with the supercell's 66 sites and one k-point. A closed shell's quasiparticle gives the level with the atoms held, and our own code corrects that for the cell's size, taking its charge as a point. VASP's energy of the relaxation that follows is added where an electron leaves, and subtracted where one arrives. A level that takes several electrons at once is the mean of its steps. These levels weren't converged in the cell's size or checked against measurements, and a d or f level can depend strongly on the functional from which G₀W₀ starts.", "host's_gap_eV": 7.62, "levels": {"(+2/0)": {"r²SCAN's_level_as_percent_of_HSE06's_gap": 36, "G₀W₀'s_level_above_its_valence_band_eV": 2.77, "as_percent_of_its_gap": 36, "steps": [{"from_charge": 2, "to_charge": 1, "G₀W₀'s_level_with_the_atoms_held_eV": 5.26, "r²SCAN's_relaxation_energy_eV": 2.17, "change_in_a_larger_supercell_eV": -0.12}, {"from_charge": 0, "to_charge": 1, "G₀W₀'s_level_with_the_atoms_held_eV": 1.41, "r²SCAN's_relaxation_energy_eV": 1.21, "change_in_a_larger_supercell_eV": -0.05}]}}}}, "HSE06": {"method": {"name": "HSE06 supercell at one k-point, with the atoms relaxed from where r²SCAN left them after a search in PBEsol, and corrected for its size, with r²SCAN's changes of energy in a larger supercell of 132 atoms", "program": "Our DFT code, after the semilocal runs in VASP 6.6.1, with our own scripts for the search, the relaxations and the size correction", "known_error": "As it's run here, against 18 measured levels of s and p elements on a site (13 in Si or Ge), this method was 0.08 eV off on average, or 9% of the gap (36% at worst), and mostly too high, where guessing mid-gap is 32% off. That passed our mark. The tests of the method as it's run here weren't blind: the calculation, and our rules for which values count, were refined after results on those cases had been seen, though nothing was fitted to them."}, "values": {"host_band_gap_eV": 6.64, "stable_charges": [2, 0], "further_charges_may_be_stable": true, "transition_levels": [{"charges": "+2/0", "above_valence_band_eV": 2.47, "below_conduction_band_eV": 4.17}]}}, "DD-RSH-CAM": {"method": {"name": "DD-RSH-CAM supercell at one k-point, with the atoms relaxed from where r²SCAN left them after a search in PBEsol, and corrected for its size, with r²SCAN's changes of energy in a larger supercell of 132 atoms", "program": "Our DFT code, after the semilocal runs in VASP 6.6.1, with our own scripts for the search, the relaxations and the size correction", "known_error": "As it's run here, against 16 measured levels of s and p elements on a site (13 in Si or Ge), this method was 0.10 eV off on average, or 10% of the gap (42% at worst), and mostly too high, where guessing mid-gap is 31% off. That passed our mark. It gave no value for 2 more. The tests of the method as it's run here weren't blind: the calculation, and our rules for which values count, were refined after results on those cases had been seen, though nothing was fitted to them."}, "values": {"host_band_gap_eV": 8.52, "stable_charges": [2, 0], "further_charges_may_be_stable": true, "transition_levels": [{"charges": "+2/0", "above_valence_band_eV": 3.82, "below_conduction_band_eV": 4.7}]}}}, "agreement": "The functionals r²SCAN, HSE06 and DD-RSH-CAM agree that this defect can turn positive (a donor level), and that it is stable at a charge of +2 and 0. A level counts here however deep it is, and needn't dope the crystal. Further charges may be stable in each. The one level that can be compared is (+2/0): r²SCAN, HSE06 and DD-RSH-CAM put it 36%, 37% and 45% of the way up their gaps, and differ by 9% of the gap. These results aren't independent: the hybrids start from r²SCAN's structures and spins, or from each other's, and try no other charge, and r²SCAN takes HSE06's band edges.", "formation_energy_from_the_elements_in_mid_gap": {"about": "The guest comes from its element at 0 K, and any atom that it replaces returns to its own, so no compound limits their chemical potentials. The Fermi level is in the middle of HSE06's gap, and each method has its own lowest charge there. The elements have r²SCAN's structures and magnetic orders in each method, but for weak moments and moves worth under 0.05 eV, and any change that r²SCAN found in a larger supercell is added in each. Unless it's noted otherwise, the r²SCAN and rev-vdW-DF2 values are VASP's, shifted by our DFT code's difference from it on single points in r²SCAN. The HSE06 value comes from the same code and supercells as its levels, with no dispersion forces. The rev-vdW-DF2 value comes from single points in VASP on r²SCAN's structures and spins, at each charge within 0.5 eV of the lowest in r²SCAN. HSE06's and rev-vdW-DF2's formation energies haven't been checked against measurements. HSE06's value rests on elemental Y, and a hybrid is poorly suited to a metal with partly filled d bands.", "r²SCAN": {"program": "VASP, shifted towards our DFT code", "charge": 0, "energy_eV": 7.25}, "HSE06": {"program": "our DFT code", "charge": 0, "energy_eV": 7.18, "by_charge_with_fermi_level_at_valence_band_top_eV": {"+2": 2.24, "0": 7.18}}, "rev-vdW-DF2": {"program": "VASP, shifted towards our DFT code", "charge": 0, "energy_eV": 6.76}, "agreement": {"on_the_sign": "they agree", "spread_eV": 0.49, "spread_as_percent_of_the_mean_size": 7}}, "explaining_quantities": {"about": "These are for the first supercell, and the charges that came out stable, except those whose energy is only an estimate. Each functional relaxes from the last one's structure, and stops once it's predicted to gain under 8 meV more (16 in r²SCAN, after its first step), so distances may be a few hundredths of an Å off its own minimum, or still the last one's. One k-point can split bonds that should be equal, by as much as 6% for a soft centre in a narrow gap, and so a splitting of that size doesn't show a real distortion. A guest's move off its site may be false too. Orbitals are Kohn–Sham ones at the supercell's one k-point, which misses the band edges, and count from that functional's own valence-band top with no correction for the cell's charge, so they aren't transition levels. The nearest atoms needn't all be bonded.", "host_band_edges_on_r²SCAN's_structure_with_the_mean_potentials_aligned": {"r²SCAN": {"valence_band_top_eV": 0.0, "conduction_band_bottom_eV": 5.5}, "HSE06": {"valence_band_top_eV": -0.74, "conduction_band_bottom_eV": 5.89}}, "host_static_permittivity_in_r²SCAN_principal_values": [11.8, 12.6, 12.6], "r²SCAN": {"moments_and_shares": "within VASP's atomic spheres", "nearest_atoms_of_the_replaced_atom_Å": {"O": [2.26, 2.26, 2.26, 2.27], "F": [2.42, 2.43, 2.43, 2.43]}, "by_charge": {"+2": {"nearest_atoms_Å": {"O": [1.91, 1.92, 1.92, 2.02], "F": [2.03, 2.8, 2.81, 2.84]}, "guest_off_its_site_Å": 0.23, "largest_move_of_a_host_atom_Å": 0.63, "the_cell's_moment_μB": 0, "highest_filled_orbital": {"eV": -0.07, "percent_on_the_guest": 0}, "lowest_empty_orbital": {"eV": 3.62, "percent_on_the_guest": 34}}, "0": {"nearest_atoms_Å": {"O": [2.06, 2.18, 2.19, 2.19], "F": [2.69, 2.69, 2.69, 2.8]}, "guest_off_its_site_Å": 0.19, "largest_move_of_a_host_atom_Å": 0.2, "the_cell's_moment_μB": 0, "highest_filled_orbital": {"eV": 1.29, "percent_on_the_guest": 30}, "lowest_empty_orbital": {"eV": 5.61, "percent_on_the_guest": 2}}}}, "HSE06": {"moments_and_shares": "Hirshfeld's and Voronoi's, in our DFT code", "nearest_atoms_of_the_replaced_atom_Å": {"O": [2.26, 2.26, 2.26, 2.26], "F": [2.43, 2.43, 2.43, 2.43]}, "by_charge": {"+2": {"nearest_atoms_Å": {"O": [1.9, 1.91, 1.91, 2.01], "F": [2.02, 2.82, 2.83, 2.86]}, "guest_off_its_site_Å": 0.24, "largest_move_of_a_host_atom_Å": 0.65, "the_cell's_moment_μB": 0, "highest_filled_orbital": {"eV": -0.08, "percent_on_the_guest": 0}, "lowest_empty_orbital": {"eV": 5.0, "percent_on_the_guest": 29}}, "0": {"nearest_atoms_Å": {"O": [2.05, 2.19, 2.2, 2.2], "F": [2.7, 2.7, 2.7, 2.82]}, "guest_off_its_site_Å": 0.18, "largest_move_of_a_host_atom_Å": 0.22, "the_cell's_moment_μB": 0, "highest_filled_orbital": {"eV": 1.49, "percent_on_the_guest": 30}, "lowest_empty_orbital": {"eV": 6.75, "percent_on_the_guest": 3}}}}, "DD-RSH-CAM": {"moments_and_shares": "Hirshfeld's and Voronoi's, in our DFT code", "nearest_atoms_of_the_replaced_atom_Å": {"O": [2.26, 2.26, 2.26, 2.26], "F": [2.43, 2.43, 2.43, 2.43]}, "by_charge": {"+2": {"nearest_atoms_Å": {"O": [1.89, 1.89, 1.89, 2.0], "F": [1.97, 2.87, 2.88, 2.91]}, "guest_off_its_site_Å": 0.26, "largest_move_of_a_host_atom_Å": 0.73, "the_cell's_moment_μB": 0, "highest_filled_orbital": {"eV": -0.07, "percent_on_the_guest": 0}, "lowest_empty_orbital": {"eV": 7.31, "percent_on_the_guest": 27}}, "0": {"nearest_atoms_Å": {"O": [1.98, 2.16, 2.17, 2.17], "F": [2.77, 2.78, 2.78, 2.96]}, "guest_off_its_site_Å": 0.24, "largest_move_of_a_host_atom_Å": 0.29, "the_cell's_moment_μB": 0, "highest_filled_orbital": {"eV": 2.0, "percent_on_the_guest": 35}, "lowest_empty_orbital": {"eV": 8.63, "percent_on_the_guest": 2}}}}}, "structure": {"host": {"relaxed_in": "r²SCAN", "relaxed_by": "our DFT code", "cell": {"a": 3.796, "c": 18.899}, "sites": [["Y", "6c", 0, 0, 0.2415], ["O", "6c", 0, 0, 0.1213], ["F", "6c", 0, 0, 0.3695]], "starting_structure": "a measured one from the Crystallography Open Database"}, "defect_in_r²SCAN": {"supercell_vectors_Å": [[7.592, -6.575, 0.0], [-7.592, -2.192, 6.3], [-1.898, -7.671, -6.3]], "the_16_nearest_atoms_from_the_guest_by_charge_Å": {"+2": [["O", 1.66, 0.94, -0.18], ["O", 0.01, -1.91, -0.19], ["O", -1.65, 0.95, -0.16], ["O", -0.02, 0.02, -2.02], ["F", 0.01, 0.02, 2.03], ["F", -2.11, -1.25, 1.36], ["F", 0.02, 2.47, 1.34], ["F", 2.14, -1.25, 1.38], ["Y", 0.01, -2.21, -2.68], ["Y", 1.91, 1.11, -2.69], ["Y", -1.93, 1.11, -2.71], ["Y", -1.84, 3.34, 0.26], ["Y", -3.82, -0.05, 0.27], ["Y", 1.88, 3.33, 0.25], ["Y", 3.83, -0.04, 0.28], ["Y", -1.97, -3.3, 0.28]], "0": [["O", 0.0, 0.01, -2.06], ["O", -1.86, 1.08, -0.4], ["O", 0.0, -2.15, -0.4], ["O", 1.87, 1.07, -0.4], ["F", -2.04, -1.18, 1.3], ["F", 2.04, -1.17, 1.3], ["F", 0.0, 2.36, 1.3], ["F", -0.01, 0.02, 2.8], ["Y", 0.0, -2.23, -2.68], ["Y", -1.93, 1.12, -2.69], ["Y", 1.94, 1.12, -2.68], ["Y", -3.79, -0.01, 0.19], ["Y", 1.88, 3.29, 0.19], ["Y", -1.88, 3.29, 0.19], ["Y", 1.92, -3.27, 0.2], ["Y", -1.92, -3.28, 0.19]]}}}, "notes": {"on all the methods": ["Charges from +2 to 0 were calculated, in a supercell of 66 atoms whose images lie 10.0 Å apart. There, at one mean-value k-point, away from Γ, VASP relaxed 29 defect structures with PBEsol, and then, with r²SCAN, the best at each charge that the defect held. A relaxation stops, often at its first step in the second functional, once it is predicted to gain under 4 meV more in the first or 8 meV in the second (16 after its first step), and that gain is counted. One that runs out of steps may have up to 50 meV left. The size correction (after Kumagai and Oba) uses a static permittivity of 11.8 to 12.6 by axis. Of the structures in PBEsol, 12 began from random distortions, at charges of +2, +1 and 0. Where PBEsol left other forms near the best there, the lowest few were relaxed in r²SCAN too. Last, three in PBEsol began from the best structure of a nearby charge. That stage found no clearly lower state that is counted.", "No run was made at a negative charge, since the search stops where PBEsol shows no level of the defect's own for more electrons, so such a state isn't ruled out.", "Only the nearest neighbours are listed, so longer bonds may be left out.", "Every value leaves out spin–orbit coupling, which in r²SCAN hardly changes the host's gap.", "The host was relaxed with its symmetry kept. On a coarser k-mesh that both codes took, VASP's gap with the supercell's PAW files differs from our DFT code's in HSE06 by −0.002 eV (+0.0%), and in DD-RSH-CAM by +0.013 eV (+0.2%).", "DD-RSH-CAM's share of exact exchange comes from the electronic permittivity in r²SCAN, and wasn't made self-consistent. Fitted to the screening in the random-phase approximation on r²SCAN's bands, its inverse range is 1.47 Å⁻¹.", "The search can still miss a lower structure. In 91 settled defects of a random sample, twelve further random starting structures at each charge that they held lowered the least energy at some Fermi level by over 0.1 eV in 11, in r²SCAN's first supercell. The median of those falls was 0.4 eV (17% of the gap), and the largest 1.9 eV. Counting unstable charges too, 27 of 424 states fell by over 0.1 eV. This record's values include no such further random structures.", "To scale any error here, 0.1 eV is 1.5% of this crystal's gap in HSE06. The tests and other runs of ours that the methods' notes cite mostly used earlier builds of the programs."], "on r²SCAN": ["Aligned by the mean electrostatic potential, HSE06's valence-band top lies 0.74 eV below r²SCAN's, and its conduction-band bottom 0.39 eV above r²SCAN's, whose gap is 5.50 eV with the supercell's settings. Unless it is said below, a deep level stays put while those edges move, so its depth changes by that edge's shift.", "With r²SCAN, VASP also relaxed the states that are stable or nearly so in a larger supercell, of 132 atoms whose images lie 12.8 Å apart, and corrected them likewise. That changed their energies by +0.17 eV at +2, +0.05 eV at +1 and 0.00 eV at 0. The results include those changes, while the structures and the relaxation that follows a capture are the first cell's. Any other charge takes the change of the nearest one that was repeated. Counting from the valence-band top, the first cell alone gave (+2/0) at 2.48 eV.", "The level (+2/0) takes more than one electron at once, but there the charge +1 lies 0.08 eV higher, so near that a negative U isn't shown.", "At a charge of +2, it has 4 O at 1.91 to 2.02 Å and 1 F at 2.03 Å, where Y had 4 O at 2.26 Å and 4 F at 2.43 Å (of which 3 F are now 2.80 to 2.84 Å away). At a charge of 0, it has 4 O at 2.06 to 2.19 Å, where Y had 4 O at 2.26 Å and 4 F at 2.43 Å (of which 4 F are now 2.69 to 2.80 Å away).", "At a charge of +2 the defect can capture an electron from the conduction-band bottom, which frees 4.15 eV. The atoms then move, by 4.0 amu^½ Å in mass-weighted distance, and give 2.17 eV to phonons, so the emission peaks at 1.98 eV. Of that relaxation, 0.41 eV is the correction for the cell's size, mostly for the ions' polarisation beyond it. The motion and its forces are only those within the cell. By the forces that set off that motion, the phonons' mean energy is 59 meV, and so the Huang–Rhys factor is 37. That makes the band 0.84 eV wide at half its height in the cold, and 0.93 eV at 300 K. The two states' parabolas cross 0.45 eV up, which is the classical barrier to capture without light. Any error in HSE06's gap passes into these energies. This capture is at the level (+2/+1), 2.49 eV above the valence-band top and 4.15 eV below the conduction-band bottom. That isn't among the levels above, since the state at a charge of +1 misses being stable by 0.08 eV where it comes nearest. In that state, with one unpaired electron and 87% of the atoms' spin on one Sb and three O, it has 4 O at 2.03 Å, where Y had 4 O at 2.26 Å and 4 F at 2.43 Å (of which 4 F are now 2.71 to 2.75 Å away), and lies 0.3 Å off the site. Stiff modes rule the phonons' mean energy, so the Huang–Rhys factor is a lower bound. The electron is taken from its band's edge, though by this method it first traps itself in this crystal, by perhaps 0.66 eV, which would lower the zero-phonon line by as much. In our tests of an earlier version of this method in GaN, emission peaks were 0.15 to 0.9 eV too low, or 4 to 26% of its gap.", "F₂ and O₂ are taken as no richer than at 1000 K and 1 bar, and all else is at 0 K. With the Fermi level less than 1.88 eV above the valence-band top its energy is below zero, so it would form until it had pushed the Fermi level back.", "HSE06 often makes so wide a gap too narrow, by a few tenths of an eV or, in the widest, by over 2 eV, so levels may lie further from one edge or both than is given, and one just inside the true gap may be missed. The edges' error also passes into the formation energies of charged states, and of those with a shallow or localised carrier.", "The chemical potentials rest on energies at 0 K in r²SCAN, by our DFT code, of the elements, the host and any competing phases, each relaxed within its symmetry and searched for lower magnetic states in small cells. Those phases were picked from lists of known and predicted crystals by earlier calculations and learned potentials' estimates, so one may have been missed. Unmeasured cells that seem to be only the host with a little of the guest weren't counted.", "The formation energy depends only on the difference between the two chemical potentials, and other pairs may give the same.", "The potentials depend on a compound of which our lists have no measured structure. If it isn't really so stable, the defect would usually cost less."], "on HSE06": ["Our DFT code then relaxed the perfect cell and three of the defect's structures in HSE06, on the same lattice. The perfect cell's atoms moved by up to 0.01 Å, which gained 0.02 eV, and the defect's structures were given the same moves beforehand. The valence-band top and the gap of 6.64 eV are HSE06's by our DFT code for the crystal's own cell, whose atoms were relaxed likewise, but on a k-mesh and with its symmetry kept. That hardly changed the gap.", "At each structure's end our DFT code searched for a lower electronic state, with the net spin free. The atoms were held in that search, so it can miss a state that is lower only once they have moved. For the states that count it found none more than 0.03 eV lower.", "With r²SCAN, VASP also relaxed the states that are stable or nearly so in a larger supercell, of 132 atoms whose images lie 12.8 Å apart, and corrected them likewise. That changed their energies by +0.17 eV at +2, +0.05 eV at +1 and 0.00 eV at 0. HSE06 wasn't run in that cell, and its energies at those charges are given the same changes. Any other charge takes the change of the nearest one that was repeated.", "As the Fermi level rises through the gap, the defect's charge goes from +2 to 0. (+2/0) lies 2.47 eV above the valence-band top and 4.17 eV below the conduction-band bottom. It takes more than one electron at once (negative U), and there the charge +1 lies 0.16 eV higher. No negative state was found to be stable in the gap.", "Counting from the valence-band top, the study from r²SCAN's energies, in the same gap, has (+2/0) at 2.40 eV.", "At a charge of +2, it has 4 O at 1.90 to 2.01 Å and 1 F at 2.02 Å, where Y had 4 O at 2.26 Å and 4 F at 2.43 Å (of which 3 F are now 2.82 to 2.86 Å away). At a charge of 0, it has 4 O at 2.05 to 2.20 Å, where Y had 4 O at 2.26 Å and 4 F at 2.43 Å (of which 4 F are now 2.70 to 2.82 Å away).", "The defect's own relaxation in HSE06 gained 0.02 eV at +2, 0.02 eV at +1 and 0.01 eV at 0.", "The following capture's numbers are only for information, and aren't settled, since one of its two states isn't counted as stable. At a charge of +2 the defect can capture an electron from the conduction-band bottom, which frees 4.01 eV. The atoms then move, by 4.2 amu^½ Å in mass-weighted distance, and give 2.30 eV to phonons, so the emission peaks at 1.71 eV. Of that relaxation, 0.42 eV is the correction for the cell's size, mostly for the ions' polarisation beyond it. The motion and its forces are only those within the cell. By the forces that set off that motion, the phonons' mean energy is 59 meV, and so the Huang–Rhys factor is 39. That makes the band 0.87 eV wide at half its height in the cold, and 0.96 eV at 300 K. The two states' parabolas cross 0.32 eV up, which is the classical barrier to capture without light. Any error in HSE06's gap passes into these energies. This capture is at the level (+2/+1), 2.63 eV above the valence-band top and 4.01 eV below the conduction-band bottom. That isn't among the levels above, since the state at a charge of +1 misses being stable by 0.16 eV where it comes nearest. In that state, with one unpaired electron and 83% of the atoms' spin on one Sb and three O, it has 4 O at 2.02 Å, where Y had 4 O at 2.26 Å and 4 F at 2.43 Å (of which 4 F are now 2.72 to 2.78 Å away), and lies 0.3 Å off the site.", "HSE06 often makes so wide a gap too narrow, by a few tenths of an eV or, in the widest, by over 2 eV, so levels may lie further from one edge or both than is given, and one just inside the true gap may be missed."], "on DD-RSH-CAM": ["Our DFT code then relaxed the perfect cell and three of the defect's structures in DD-RSH-CAM, on the same lattice. The perfect cell's atoms moved by up to 0.01 Å, which gained 0.02 eV, and the defect's structures were given the same moves beforehand. The valence-band top and the gap of 8.52 eV are DD-RSH-CAM's by our DFT code for the crystal's own cell, whose atoms were relaxed likewise, but on a k-mesh and with its symmetry kept. That hardly changed the gap. DD-RSH-CAM's share of exact exchange falls from 100% at short range to 31% at long range, which is the inverse of the crystal's electronic permittivity, and is half way between at 0.3 Å.", "At each structure's end our DFT code searched for a lower electronic state, with the net spin free. The atoms were held in that search, so it can miss a state that is lower only once they have moved. For the states that count it found none more than 0.03 eV lower.", "With r²SCAN, VASP also relaxed the states that are stable or nearly so in a larger supercell, of 132 atoms whose images lie 12.8 Å apart, and corrected them likewise. That changed their energies by +0.17 eV at +2, +0.05 eV at +1 and 0.00 eV at 0. DD-RSH-CAM wasn't run in that cell, and its energies at those charges are given the same changes. Any other charge takes the change of the nearest one that was repeated.", "As the Fermi level rises through the gap, the defect's charge goes from +2 to 0. (+2/0) lies 3.82 eV above the valence-band top and 4.70 eV below the conduction-band bottom. It takes more than one electron at once (negative U), and there the charge +1 lies 0.18 eV higher. No negative state was found to be stable in the gap.", "Counting from the valence-band top, the study from r²SCAN's energies, in HSE06's gap of 6.6 eV, has (+2/0) at 2.40 eV. That puts (+2/0) 4.24 eV below HSE06's conduction-band bottom.", "At a charge of +2, it has 4 O at 1.89 to 2.00 Å and 1 F at 1.97 Å, where Y had 4 O at 2.26 Å and 4 F at 2.43 Å (of which 3 F are now 2.87 to 2.91 Å away), and lies 0.3 Å off the site, and one F atom has moved 0.7 Å towards the defect's site. At a charge of 0, it has 4 O at 1.98 to 2.17 Å, where Y had 4 O at 2.26 Å and 4 F at 2.43 Å (of which 4 F are now 2.77 to 2.96 Å away).", "The defect's own relaxation in DD-RSH-CAM gained 0.10 eV at +2, 0.10 eV at +1 and 0.06 eV at 0.", "The following capture's numbers are only for information, and aren't settled, since one of its two states isn't counted as stable. At a charge of +2 the defect can capture an electron from the conduction-band bottom, which frees 4.52 eV. The atoms then move, by 4.9 amu^½ Å in mass-weighted distance, and give 2.61 eV to phonons, so the emission peaks at 1.92 eV. Of that relaxation, 0.42 eV is the correction for the cell's size, mostly for the ions' polarisation beyond it. The motion and its forces are only those within the cell. By the forces that set off that motion, the phonons' mean energy is 56 meV, and so the Huang–Rhys factor is 47. That makes the band 0.90 eV wide at half its height in the cold, and 1.01 eV at 300 K. The two states' parabolas cross 0.35 eV up, which is the classical barrier to capture without light. Any error in DD-RSH-CAM's gap passes into these energies. This capture is at the level (+2/+1), 4.00 eV above the valence-band top and 4.52 eV below the conduction-band bottom. That isn't among the levels above, since the state at a charge of +1 misses being stable by 0.18 eV where it comes nearest. In that state, with one unpaired electron and 87% of the atoms' spin on one Sb and three O, it has 4 O at 1.99 Å, where Y had 4 O at 2.26 Å and 4 F at 2.43 Å (of which 4 F are now 2.81 to 2.95 Å away), and lies 0.3 Å off the site.", "In our tests on oxides of Zn, Cd or main-group metals, DD-RSH-CAM's gap was usually wider than the measured one, in nine of them by 0.7 eV on average. So this gap may be too wide, and levels may lie nearer one edge or both than is given."]}, "run_times": ["HSE06 single point, with a search for lower states, in our DFT code, 2 runs (66 atoms): 251 to 639 s each on 8 vCPUs (AMD EPYC, Intel Xeon).", "HSE06 relaxation, with a search for lower states, in our DFT code, 4 runs (66 atoms): 174 to 536 s each on 8 vCPUs (AMD EPYC).", "HSE06 band edges of the host in our DFT code (6 atoms): 12 s on 16 vCPUs (AMD EPYC).", "HSE06 relaxation of the host's own cell in our DFT code (6 atoms): 43 s on 8 vCPUs (AMD EPYC).", "HSE06 band edges of the host in our DFT code (6 atoms): 22 s on 8 vCPUs (AMD EPYC).", "DD-RSH-CAM single point, with a search for lower states, in our DFT code, 2 runs (66 atoms): 415 to 1,061 s each on 8 vCPUs (AMD EPYC, Intel Xeon).", "DD-RSH-CAM relaxation, with a search for lower states, in our DFT code, 4 runs (66 atoms): 368 to 1,131 s each on 8 vCPUs (AMD EPYC, Intel Xeon).", "DD-RSH-CAM band edges of the host in our DFT code (6 atoms): 27 s on 16 vCPUs (AMD EPYC).", "DD-RSH-CAM relaxation of the host's own cell in our DFT code (6 atoms): 59 s on 8 vCPUs (AMD EPYC).", "DD-RSH-CAM band edges of the host in our DFT code (6 atoms): 104 s on 8 vCPUs (Intel Xeon).", "HSE06 single point of a reference in our DFT code, 2 runs (2 atoms): 32 to 36 s each on 8 vCPUs (AMD EPYC).", "r²SCAN single point, with a search for lower states, in our DFT code, 3 runs (66 atoms): 31 to 82 s each on 8 vCPUs (AMD EPYC, Intel Xeon).", "r²SCAN single point of a reference in our DFT code, 2 runs (2 atoms): 7 s each on 8 vCPUs (AMD EPYC).", "G₀W₀ of the host in our DFT code (6 atoms): 42 s on 16 vCPUs (AMD EPYC).", "G₀W₀ of a doped supercell in our DFT code, 2 runs (66 atoms): 89 to 90 s each on 16 vCPUs (Intel Xeon)."]}